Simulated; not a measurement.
{"formula": "Fe3O4", "space_group": "Imma", "property": "Raman spectrum", "method": {"name": "harmonic modes at Γ, from force constants by displacements in r²SCAN+U", "program": "The DFT code, with our own scripts for the modes and their symmetries", "known_error": "In our tests on 11 magnets with a gap, ten of them with a U, half of 62 measured Raman lines were met within 1.2%, and nine in ten within 3.8%; none of those crystals had an imaginary mode at Γ."}, "notes": ["Scattering by magnons is left out.", "A negative frequency is an imaginary one.", "Wavevectors q are in the reciprocal axes of the conventional cell.", "The remaining notes are on the crystal's structure and ground state.", "In our tests on oxides, the gap in r²SCAN with a U missed measured ones by 0.5 eV on average, and was about as often too wide as too narrow.", "r²SCAN+U can choose the wrong magnetic order, or give one to a crystal that really has none."], "values": {"lines_allowed_by_symmetry": 15, "strongest_line_cm-1": null, "strongest_line_percent_of_area": null, "strongest_line_efficiency_1e-9_per_cm_per_sr": null, "total_efficiency_1e-9_per_cm_per_sr": null, "lines": [{"frequency_cm-1": -292, "symmetry": "B1g", "kinetic_energy_and_motion": "O 100%"}, {"frequency_cm-1": -219, "symmetry": "B3g", "kinetic_energy_and_motion": "O 100%; stretches Fe–O"}, {"frequency_cm-1": 211, "symmetry": "B2g", "kinetic_energy_and_motion": "Fe 78%, O 22%"}, {"frequency_cm-1": 213, "symmetry": "Ag", "kinetic_energy_and_motion": "Fe 77%, O 23%"}, {"frequency_cm-1": 217, "symmetry": "B3g", "kinetic_energy_and_motion": "Fe 81%, O 19%"}, {"frequency_cm-1": 297, "symmetry": "B2g", "kinetic_energy_and_motion": "O 100%"}, {"frequency_cm-1": 313, "symmetry": "B1g", "kinetic_energy_and_motion": "O 100%"}, {"frequency_cm-1": 326, "symmetry": "Ag", "kinetic_energy_and_motion": "O 99%"}, {"frequency_cm-1": 419, "symmetry": "B3g", "kinetic_energy_and_motion": "O 82%, Fe 18%; stretches Fe–O"}, {"frequency_cm-1": 452, "symmetry": "B2g", "kinetic_energy_and_motion": "O 88%"}, {"frequency_cm-1": 455, "symmetry": "Ag", "kinetic_energy_and_motion": "O 89%"}, {"frequency_cm-1": 524, "symmetry": "B3g", "kinetic_energy_and_motion": "O 100%"}, {"frequency_cm-1": 544, "symmetry": "B2g", "kinetic_energy_and_motion": "O 90%; stretches Fe–O"}, {"frequency_cm-1": 571, "symmetry": "Ag", "kinetic_energy_and_motion": "O 90%; stretches Fe–O"}, {"frequency_cm-1": 680, "symmetry": "Ag", "kinetic_energy_and_motion": "O 100%; stretches Fe–O"}], "optical_modes_by_where_symmetry_allows_them": {"Raman": "5Ag + 2B1g + 4B2g + 4B3g", "infrared": "8B1u + 6B2u + 6B3u", "neither Raman nor infrared": "4Au"}}, "structure": {"cell": {"a": 5.914, "b": 5.979, "c": 8.506}, "sites": [["Fe", "4a", 0, 0, 0], ["Fe", "4c", 0.25, 0.25, 0.25], ["Fe", "4e", 0, 0.25, 0.6309], ["O", "8h", 0, 0.0041, 0.2382], ["O", "8i", 0.2358, 0.25, 0.9982]], "relaxed_in": "r²SCAN+U (U = 2.5 eV on Fe)", "starting_structure": "a calculated one from the Materials Project"}, "measured": ["The measured highest Raman-active phonon that isn't an LO mode is 670 cm⁻¹, at 150 K, by Raman scattering, on a single crystal, for the crystal whose published structure has space group Fd-3m (Gasparov et al., arXiv:0907.1424, 2009).", "A measured frequency includes anharmonicity, which a harmonic one leaves out, and a mode that the measurement doesn't see can lie higher."], "ground_state": {"method": "r²SCAN+U", "program": "dft", "energy_above_hull_meV_per_atom": 0, "magnetic_order": "ferrimagnetic"}, "notes_on_the_results": {"notes": ["The lines' areas aren't calculated. The DFT code gives a magnet's only in a GGA, and in PBEsol without a U this one has no gap, or almost none.", "An imaginary frequency means that in r²SCAN+U the crystal would distort along that vibration. Moving the atoms along the vibration at 292i cm⁻¹ would lower the space group to C2/c.", "Its harmonic spectrum, by frozen waves, has a mode of 1029i cm⁻¹ at the zone-boundary point q = (0, 0, 1), so the crystal may distort at 0 K, and all of this is for the undistorted structure. With a Hubbard U, so large an imaginary mode probably means that the electrons' calculated state is itself unstable, or nearly so, to an order of charges or orbitals that its cell or symmetry leaves out. It then doesn't show that the real crystal distorts. The numbers here are for that same state, and may be far off."]}, "run_times": {"this_property": ["r²SCAN+U finite-difference Γ-point phonons with their ground state (14 atoms, 245 k-points, spin-polarised): 18 min on 16 vCPUs (AMD EPYC).", "PBEsol single point (14 atoms, 72 k-points, spin-polarised): 10 s on 4 vCPUs (AMD EPYC).", "Together these used 4.7 vCPU-hours."]}}